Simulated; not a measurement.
{"formula": "CaRh2Ga2B", "space_group": "P4/mmm", "property": "plasma frequency and Fermi velocity", "method": {"name": "r²SCAN", "program": "The DFT code and BoltzTraP2 26.3.1", "known_error": "In our tests on 28 metals, its plasma frequencies missed the measured ones by 13% in the median and were mostly too high, most of all in the magnets Fe and FeSn, at 1.7 and 2.6 times the measured."}, "notes": ["BoltzTraP2 interpolated the bands from 486 irreducible k-points. The sums over the Fermi surface are at 300 K, without spin–orbit coupling. The plasma frequency is Drude's, unscreened. All electrons are taken to have one mean free path λ, which isn't calculated. Correlations that make electrons heavier are left out."], "values": {"plasma_frequency_eV": 3.32, "rms_fermi_velocity_1e5_m_per_s": 3.59, "resistivity_times_mean_free_path_1e-16_ohm_m2": 19.1, "lowest_plasma_frequency_eV": 2.83, "highest_plasma_frequency_eV": 3.54, "resistivity_times_mean_free_path_along_best_axis_1e-16_ohm_m2": 16.6, "resistivity_times_mean_free_path_along_worst_axis_1e-16_ohm_m2": 27.6}, "structure": {"cell": {"a": 4.124, "c": 5.643}, "sites": [["Ca", "1a", 0, 0, 0], ["Rh", "2e", 0, 0.5, 0.5], ["Ga", "2h", 0.5, 0.5, 0.2228], ["B", "1b", 0, 0, 0.5]], "relaxed_in": "r²SCAN", "starting_structure": "a calculated one from the Alexandria database"}, "ground_state": {"method": "r²SCAN", "program": "dft", "energy_above_hull_meV_per_atom": 69, "magnetic_order": "none"}, "notes_on_the_results": {"notes": ["The plasma frequency is 3.54 eV in the ab plane and 2.83 along c, with a root mean square of 3.32. On their own k-mesh, these sums have 0.52 states per eV and atom at the Fermi level.", "The resistivity times λ is 16.6 × 10⁻¹⁶ Ω m² in the ab plane and 27.6 along c, with a harmonic mean of 19.1."]}, "run_times": {"this_property": ["r²SCAN single point with band energies, 4 runs (6 atoms, 490 k-points): from 10 s (bands at 90 k-points) to 16 s (bands at 320 k-points) on 4 vCPUs (AMD EPYC), summing to 51 s.", "r²SCAN single point with band energies (6 atoms, 490 k-points, bands at 486 k-points): 7 s on 16 vCPUs (AMD EPYC).", "BoltzTraP2, band interpolation and Boltzmann transport, 3 runs (6 atoms, 4 bands): from 5 s (90 irreducible k-points) to 5 s (486 irreducible k-points) on 4 vCPUs (AMD EPYC), summing to 15 s.", "Together these used 6.3 vCPU-minutes."]}}